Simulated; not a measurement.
{"material": "Hf0.5Zr0.5O2 with C on 12.5% of the cation sites, stress-free", "series": ["Hf0.5Zr0.5O2 with 4 X on cation sites, in a cell of 32 formula units, stress-free: the element X changes", "Hf0.5Zr0.5O2 with n C on cation sites, in a cell of 32 formula units, stress-free: the number n changes", "Fluorite oxides with 4 C on cation sites, in a cell of 32 formula units, stress-free: the host changes"], "method": "Plane-wave PAW DFT in our DFT code, with static nuclei, in a neutral periodic cell of 32 formula units, Hf14Zr14C4O64. Structures were searched with the learned potential PET-MAD, which also proposed the steps, and relaxed on r²SCAN+rVV10's forces at the k-point (¼, ¼, ¼). Values in r²SCAN, PBEsol and LDA are each relaxed again in that functional, on its own lattice, and HSE06's are single points on the r²SCAN+rVV10 structures. Energies, gaps and charges are taken on four k-points that include Γ, after a search for lower electronic states, which also tries spin in the main method, and in the others if the gap is narrow. A gap is between the last filled and the first empty level there, a defect's included. The smooth cutoff is centred at 570 eV, or 510 eV in HSE06. The cell's edges are free and its angles held. The polar phase's long axis is a, its polar and spacer layers alternate along b, and its polar axis is c. Space groups are those of the pure oxides. The starting state was tested for a plateau by relaxing its atoms further, towards 0.001 eV/Å, and then its cell if they moved, and any fall of over 0.5 meV per formula unit was kept. The reversed states and any minimum on a route weren't tested so. The cations are in one fixed quasi-random arrangement. Coordinations are Hoppe's effective ones, with their weighted bond lengths. The dopants' and vacancies' sites aren't searched again in the reversed state, so it can differ in energy.", "known_errors": ["The checks against measurements give mean differences, for r²SCAN+rVV10 unless another method is named. Our marks were set beforehand. A value's is in brackets, and changes between compositions or stresses have to be within 50% of their size, with 80% going the right way.", "The polarisation by the tetragonal route, against spontaneous ones inferred from Y-doped HfO2 films: 12% off on 3 values (mark 20%). This met our marks.", "That polarisation, against √3 times the remanent one of (111) HfO2 films with Ce, Y or Zr: 2.1 times as large on 5 values (mark 20%); the changes are 46% off; 2 of 2 go the right way. This missed our marks. A remanent value counts only the part of a film that is polar and switches.", "The steepest slope of a uniform reversal's energy against its polarisation, on the route where it's least, against the coercive fields along c of (111) HfO2 films with Ce, Y or Zr: 7.7 times as large on 5 values (mark 50%). This missed our marks. Films switch by nuclei and moving walls.", "Barriers have no measured values. Other dopants weren't checked, nor the effects of vacancies or strain.", "VASP's r²SCAN+rVV10 differs by 4% on 22 barriers (of 74 meV per formula unit on average).", "In undoped crystals, on 24 barriers (of 106 meV per formula unit on average), the differences from the RPA are 5% for r²SCAN+rVV10, 7% for r²SCAN, 5% for PBEsol, 9% for LDA and 12% for HSE06.", "The free path is searched twice, the second time harder, and the lower sound one is kept. ", "Our DFT code warns that the Berry phases' mesh is coarse, but 2×2×4 k-points changed 15 polarisations by 0.3% at most.", "Another quasi-random arrangement of the dopants changed 48 uniform barriers by 11% on average, and 37 meV per formula unit at most."], "doubts": ["Some of these results are doubtful; see the notes after them."], "starting_state": {"r²SCAN+rVV10": {"a_b_c_A": [5.266, 5.03, 5.08], "volume_per_cation_site_A3": 33.64, "by_element": {"C": {"coordination": 3.0, "bond_A": 1.286, "bader_charge_e": 2.38}, "Hf": {"coordination": 6.3, "bond_A": 2.117, "bader_charge_e": 2.72}, "Zr": {"coordination": 6.2, "bond_A": 2.128, "bader_charge_e": 2.67}, "O": {"coordination": 2.8, "bond_A": 1.957, "bader_charge_e": -1.33}}, "mean_anion_shifts_from_fluorite_A": {"tetragonal_along_a": 0.334, "polar_along_c": 0.278, "antipolar_along_c": 0.306}}, "gap_eV": {"r²SCAN+rVV10": 3.78, "HSE06": 4.87}}, "uniform_reversal": {"by the tetragonal structure": {"motion": "The threefold oxygens go back through their fluorite sites, and the same layers end polar.", "no_band_to_a_reversed_state": "In r²SCAN+rVV10 the reversed state distorted past our own limits for counting it as that phase, or changed its variant. It ended 0.47 Å rms from the pure polar phase, with 12 atoms over 0.7 Å from its sites, and 45% of the way to the tetragonal phase."}, "with the layers changing roles": {"motion": "The spacer layers turn polar as the polar ones turn into spacers. Halfway is the Pbcn structure, or the tetragonal one where the antipolar shift vanishes.", "no_band_to_a_reversed_state": "In r²SCAN+rVV10 the reversed state relaxed to a structure nearer to the tetragonal phase. It ended 0.52 Å rms from the pure tetragonal phase, with 18 atoms over 0.7 Å from its sites, and 47% of the way to the polar phase."}, "across the cation planes": {"motion": "The threefold oxygens go on through a plane of cations, by the Pbcm structure. That moves charge the opposite way to the other two routes.", "no_band_to_a_reversed_state": "In r²SCAN+rVV10 the reversed state distorted past our own limits for counting it as that phase, or changed its variant. It ended 0.43 Å rms from the pure polar phase, with 9 atoms over 0.7 Å from its sites, and 25% of the way to the tetragonal phase."}}, "notes_on_the_results": {"doubts": ["In LDA, the polar phase distorted past our own limits for counting it as that phase, or changed its variant. It ended 0.37 Å rms from the pure polar phase, with 6 atoms over 0.7 Å from its sites, and 12% of the way to the monoclinic phase."]}, "run_times": ["tighter r²SCAN+rVV10 relaxations of the phases in our DFT code, 6 runs (96 atoms): 56 to 262 s each on 8 vCPUs (AMD EPYC, Intel Xeon).", "one route's r²SCAN+rVV10 relaxations and elastic bands in our DFT code, with starts and steps from PET-MAD, 3 runs (96 atoms): 530 to 1,540 s each on 8 vCPUs (AMD EPYC, Intel Xeon).", "r²SCAN+rVV10 single points in our DFT code, with a search for lower electronic states and Bader charges (96 atoms): 573 s on 16 vCPUs (Intel Xeon 6975P-C).", "the phases, bands and saddle relaxed again in r²SCAN, in our DFT code, with steps from PET-MAD (96 atoms): 124 s on 8 vCPUs (AMD EPYC).", "tighter r²SCAN relaxations of the phases in our DFT code (96 atoms): 151 s on 8 vCPUs (AMD EPYC).", "r²SCAN single points in our DFT code, with a search for lower electronic states (96 atoms): 198 s on 16 vCPUs (AMD EPYC 9R45).", "the phases, bands and saddle relaxed again in PBEsol, in our DFT code, with steps from PET-MAD (96 atoms): 709 s on 8 vCPUs (Intel Xeon).", "tighter PBEsol relaxations of the phases in our DFT code (96 atoms): 128 s on 8 vCPUs (AMD EPYC).", "PBEsol single points in our DFT code, with a search for lower electronic states (96 atoms): 58 s on 16 vCPUs (AMD EPYC 9755).", "the phases, bands and saddle relaxed again in LDA, in our DFT code, with steps from PET-MAD (96 atoms): 578 s on 8 vCPUs (Intel Xeon).", "tighter LDA relaxations of the phases in our DFT code (96 atoms): 135 s on 8 vCPUs (Intel Xeon).", "LDA single points in our DFT code, with a search for lower electronic states (96 atoms): 51 s on 16 vCPUs (Intel Xeon Platinum 8488C).", "HSE06 single points in our DFT code, with a search for lower electronic states (96 atoms): 29 s on one H100."]}